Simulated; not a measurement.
{"formula": "IrPtB", "space_group": "Fdd2", "property": "plasma frequency and Fermi velocity", "method": {"name": "r²SCAN", "program": "The DFT code and BoltzTraP2 26.3.1", "known_error": "In our tests on 28 metals, its plasma frequencies missed the measured ones by 13% in the median and were mostly too high, most of all in the magnets Fe and FeSn, at 1.7 and 2.6 times the measured."}, "notes": ["BoltzTraP2 interpolated the bands from 254 irreducible k-points. The sums over the Fermi surface are at 300 K, without spin–orbit coupling. The plasma frequency is Drude's, unscreened. All electrons are taken to have one mean free path λ, which isn't calculated. Correlations that make electrons heavier are left out."], "caution": "The crystal's structure or ground state is in some doubt; see the notes after the results.", "values": {"plasma_frequency_eV": 3.81, "rms_fermi_velocity_1e5_m_per_s": 4.11, "resistivity_times_mean_free_path_1e-16_ohm_m2": 15.0, "lowest_plasma_frequency_eV": 2.7, "highest_plasma_frequency_eV": 4.34, "resistivity_times_mean_free_path_along_best_axis_1e-16_ohm_m2": 12.2, "resistivity_times_mean_free_path_along_worst_axis_1e-16_ohm_m2": 26.1}, "structure": {"cell": {"a": 8.666, "b": 10.342, "c": 6.696}, "sites": [["Ir", "16b", 0.0147, 0.1305, 0], ["Pt", "16b", 0.0722, 0.1188, 0.5775], ["B", "16b", 0.0541, 0.2306, 0.2744]], "relaxed_in": "r²SCAN", "starting_structure": "a calculated one from the Alexandria database"}, "ground_state": {"method": "r²SCAN", "program": "dft", "energy_above_hull_meV_per_atom": 40, "magnetic_order": "none"}, "notes_on_the_results": {"notes": ["The plasma frequency is 4.34 eV along a, 4.17 along c and 2.70 along b, with a root mean square of 3.81. On their own k-mesh, these sums have 0.41 states per eV and atom at the Fermi level.", "The resistivity times λ is 12.2 × 10⁻¹⁶ Ω m² along c, 12.4 along a and 26.1 along b, with a harmonic mean of 15.0.", "The remaining notes are on the crystal's structure and ground state.", "The crystal lies 40 meV per atom above another structure of this formula, one from our own calculations in space group Fddd."]}, "run_times": {"this_property": ["r²SCAN single point with band energies, 3 runs (12 atoms, 7×7×7 k-mesh): from 10 s (bands at 106 k-points) to 19 s (bands at 320 k-points) on 16 vCPUs (AMD EPYC), summing to 46 s.", "BoltzTraP2, band interpolation and Boltzmann transport, 2 runs (12 atoms, 7 bands): 6 s (106 irreducible k-points) and 6 s (254 irreducible k-points) on 4 vCPUs (AMD EPYC).", "Together these used 13 vCPU-minutes."]}}